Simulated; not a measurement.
{"formula": "Cu4FeS4", "space_group": "I-42m", "property": "relaxed structure and formation energy", "method": {"name": "r²SCAN", "program": "dft", "known_error": "On magnetic metals in our tests, it missed measured formation enthalpies by 0.08 eV per atom and volumes by 2% on average. Its competing phases and elements may have used any of our builds. Put on one zero, their energies agreed within 0.13 meV per atom in nine of ten, but about one magnetic run in fifty ended in another state."}, "notes": ["A learned potential took the relaxation's first steps, and DFT finished it. No distortion of lower symmetry was looked for, except any that an order of spins or orbitals brings, so the crystal may be unstable against one.", "The hull is built from a list of measured and predicted phases of these elements, in the same method. Most of those were relaxed by a learned potential and then loosely by DFT, which in a few left the potential's cell as it was.", "In our tests the cohesive energies of 22 transition metals missed by 0.4 eV per atom on average, and a compound carries its elements' errors in proportion.", "The states at the Fermi level are averaged over about 0.1 eV.", "A label such as Cu1 counts that element's sites, in the structure's order.", "Our list of phases has no other structure of this formula, so none was compared.", "r²SCAN can give a metal moments that are too large, or that the real one lacks, and can choose the wrong order."], "caution": "Some of these results are doubtful; see the notes after them.", "values": {"formation_energy_eV_per_atom": -0.385, "energy_above_hull_meV_per_atom": 3, "cohesive_energy_eV_per_atom": 3.95, "band_gap_eV": 0.0, "states_at_fermi_level_per_eV_per_atom": 0.3, "unenhanced_sommerfeld_coefficient_mJ_per_K2_per_mol_of_atoms": 0.72, "density_g_per_cm3": 4.86, "volume_Å3_per_atom": 16.64, "magnetic_order": "ferromagnetic", "kind_of_order_is_decided_in_this_method": true, "net_moment_μB_per_formula_unit": 4.0, "dimensions_of_bonding": 3, "is_polar": false, "nearest_neighbours_Å": {"Fe–S": 2.28, "Cu–S": 2.29}, "neighbours": {"Cu1": "4 S at 2.30 Å and 2 Fe at 2.67 Å [CuS₄ tetrahedron]", "Cu2": "4 S (2 at 2.29 and 2 at 2.30 Å) and 1 Fe at 2.67 Å [CuS₄ tetrahedron]", "Fe": "4 S at 2.28 Å and 6 Cu at 2.67 Å [FeS₄ tetrahedron]", "S": "1 Fe at 2.28 Å and 4 Cu (1 at 2.29 and 3 at 2.30 Å)"}, "shortest_distances_of_other_pairs_Å": {"Cu–Cu": 3.72}, "lowest_mixture_of_other_formulas": [{"formula": "Cu3S2", "space_group": "P-42_1m", "share_of_atoms": 0.556, "formation_energy_eV_per_atom": -0.267, "structure_is_by_analogy": true}, {"formula": "CuFeS2", "space_group": "I-42d", "share_of_atoms": 0.444, "formation_energy_eV_per_atom": -0.539, "structure_is_from": "the Materials Project"}], "energy_above_that_mixture_meV_per_atom": 3}, "structure": {"cell": {"a": 5.333, "c": 10.53}, "sites": [["Cu", "4c", 0, 0.5, 0], ["Cu", "4e", 0, 0, 0.2538], ["Fe", "2a", 0, 0, 0], ["S", "8i", 0.247, 0.247, 0.1255]], "relaxed_in": "r²SCAN", "before_relaxation": {"source": "a calculated one from the Alexandria database", "space_group": "I-42m", "cell": {"a": 5.354, "c": 10.627}, "sites": [["Cu", "4c", 0, 0.5, 0], ["Cu", "4e", 0, 0, 0.2519], ["Fe", "2a", 0, 0, 0], ["S", "8i", 0.2473, 0.2473, 0.1252]]}}, "notes_on_the_results": {"notes": ["Through its 4 S, Cu1 shares edges with 2 Fe, and corners with 12 Cu (Cu–S–Cu 108 to 110°). Through its 4 S, Cu2 shares an edge with 1 Fe, and corners with 12 Cu (Cu–S–Cu 108 to 110°) and 2 Fe. Through its 4 S, Fe shares edges with 6 Cu, and corners with 4 Cu.", "The formation energy is relative to fcc Cu, ferromagnetic bcc Fe and orthorhombic S₈.", "The relaxed crystal is itself among the listed phases, one from Alexandria.", "The Fe ions lie on a symmetry axis and, by a rough count from the net moment, may have their d level partly filled. Uniform strains that split it led to no clearly lower state, but no run started from a Jahn–Teller distortion that alternates from ion to ion. So r²SCAN could have missed a gap that needs such a distortion, or an order of the orbitals or charges."]}, "run_times": {"relaxation_and_ground_state": ["The learned potential PET-OMat, first guess at the structure, which DFT may not use (9 atoms): 9 s on 4 vCPUs (Intel Xeon).", "r²SCAN single point, 10 runs: from 9 s (9 atoms, 75 k-points, spin-polarised, light settings) to 44 s (9 atoms, 600 k-points, spin-polarised) on 4 vCPUs, summing to 3.7 min.", "r²SCAN single point, 5 runs (spin-polarised): from 19 s (18 atoms, 128 k-points, light settings) to 1.7 min (36 atoms, 200 k-points) on 16 vCPUs (AMD EPYC), summing to 4.0 min.", "r²SCAN relaxation, 3 runs (spin-polarised): from 13 s (9 atoms, 245 k-points, 6 steps) to 1.8 min (36 atoms, 80 k-points, 4 steps) on 16 vCPUs (AMD EPYC), summing to 2.5 min.", "r²SCAN single point with band energies, 3 runs (9 atoms, 600 k-points, spin-polarised): from 15 s (bands at 11 k-points) to 22 s (bands at 153 k-points) on 16 vCPUs (AMD EPYC), summing to 54 s.", "Together these used 2.2 vCPU-hours."]}}